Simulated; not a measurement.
{"formula": "CaYAu2In4", "space_group": "Amm2", "property": "relaxed structure and formation energy", "method": {"name": "r²SCAN", "program": "our DFT code", "known_error": "On alloys and other crystals with few anions or none in our tests, it missed measured formation enthalpies by 0.05 eV per atom and volumes by 1.5% on average. Its competing phases and elements may have used any of our builds. Put on one zero, their energies agreed within 0.13 meV per atom in nine of ten, but about one magnetic run in fifty ended in another state."}, "notes": ["A learned potential took the relaxation's first steps, and DFT finished it. No distortion of lower symmetry was looked for, except any that an order of spins or orbitals brings, so the crystal may be unstable against one.", "The values with spin–orbit coupling rest on a further run, with no atom moved. All the others leave it out. In our tests on six compounds, our DFT code and VASP differed by 0.01 eV per atom on average in the coupling's effect on the formation energy.", "The hull is built from a list of measured and predicted phases of these elements, in the same method. Most of those were relaxed by a learned potential and then loosely by DFT, which in a few left the potential's cell as it was.", "In our tests the cohesive energies of 22 transition metals missed by 0.4 eV per atom on average, and a compound carries its elements' errors in proportion.", "The states at the Fermi level are averaged over about 0.1 eV.", "A label such as Au1 counts that element's sites, in the structure's order.", "Our list of phases has no other structure of this formula, so none was compared."], "values": {"formation_energy_eV_per_atom": -0.637, "energy_above_hull_meV_per_atom": 21, "cohesive_energy_eV_per_atom": 3.47, "band_gap_eV": 0.0, "states_at_fermi_level_per_eV_per_atom": 0.24, "unenhanced_sommerfeld_coefficient_mJ_per_K2_per_mol_of_atoms": 0.58, "density_g_per_cm3": 8.81, "volume_Å3_per_atom": 23.13, "magnetic_order": "none", "formation_energy_with_spin_orbit_eV_per_atom": -0.655, "band_gap_with_spin_orbit_eV": 0.0, "states_at_fermi_level_with_spin_orbit_per_eV_per_atom": 0.24, "dimensions_of_bonding": 3, "is_polar": true, "nearest_neighbours_Å": {"Au–In": 2.82, "Ca–Au": 3.1, "Y–Au": 3.1}, "neighbours": {"Ca": "3 Au (1 at 3.10 and 2 at 3.25 Å) and 10 In (4 at 3.26, 2 at 3.49 and 4 at 3.55 Å)", "Y": "3 Au (1 at 3.10 and 2 at 3.25 Å) and 10 In (4 at 3.25, 2 at 3.46 and 4 at 3.56 Å)", "Au1": "6 In (2 at 2.82 and 4 at 2.87 Å) and 3 Ca (1 at 3.10 and 2 at 3.25 Å)", "Au2": "6 In (2 at 2.82 and 4 at 2.85 Å) and 3 Y (1 at 3.10 and 2 at 3.25 Å)", "In1": "3 Au (1 at 2.82 and 2 at 2.87 Å), 2 In at 2.96 and 3.01 Å, 2 Y at 3.25 Å and 3 Ca (1 at 3.49 and 2 at 3.55 Å) [2 more In at 3.50 Å]", "In2": "3 Au (1 at 2.82 and 2 at 2.85 Å), 2 In at 2.96 and 2.99 Å, 2 Ca at 3.26 Å and 3 Y (1 at 3.46 and 2 at 3.56 Å) [2 more In at 3.50 Å]"}, "lowest_mixture_of_other_formulas": [{"formula": "CaAuIn2", "space_group": "Cmcm", "share_of_atoms": 0.5, "formation_energy_eV_per_atom": -0.638, "structure_is_from": "the Materials Project"}, {"formula": "YAuIn", "space_group": "P-62m", "share_of_atoms": 0.281, "formation_energy_eV_per_atom": -0.868, "structure_is_from": "the Materials Project"}, {"formula": "YIn3", "space_group": "Pm-3m", "share_of_atoms": 0.125, "formation_energy_eV_per_atom": -0.528, "structure_is_from": "the Materials Project"}, {"formula": "AuIn2", "space_group": "Fm-3m", "share_of_atoms": 0.094, "formation_energy_eV_per_atom": -0.312, "structure_is_from": "the Materials Project"}], "energy_above_that_mixture_meV_per_atom": 21}, "structure": {"cell": {"a": 7.471, "b": 4.578, "c": 10.82}, "sites": [["Ca", "2a", 0, 0, 0], ["Y", "2b", 0.5, 0, 0.155], ["Au", "2a", 0, 0, 0.2865], ["Au", "2b", 0.5, 0, 0.8688], ["In", "4c", 0.2017, 0, 0.7092], ["In", "4c", 0.3001, 0, 0.444]], "relaxed_in": "r²SCAN", "before_relaxation": {"source": "a calculated one from the Open Quantum Materials Database", "space_group": "Amm2", "cell": {"a": 7.339, "b": 4.658, "c": 10.875}, "sites": [["Ca", "2a", 0, 0, 0], ["Y", "2b", 0.5, 0, 0.1611], ["Au", "2a", 0, 0, 0.2849], ["Au", "2b", 0.5, 0, 0.8767], ["In", "4c", 0.2037, 0, 0.7105], ["In", "4c", 0.298, 0, 0.4486]]}}, "notes_on_the_results": {"notes": ["The formation energy is relative to fcc Ca, hcp Y (ferromagnetic in r²SCAN, unlike the real metal; the moments lower that metal by about 40 meV per Y atom), fcc Au and tetragonal In.", "No lower state came from starting with parallel or opposed spins."]}, "run_times": {"relaxation_and_ground_state": ["The learned potential PET-MAD, first guess at the structure, which DFT may not use (8 atoms): 17 s on 4 vCPUs (AMD EPYC).", "Our DFT code, r²SCAN single point, 6 runs (8 atoms): from 12 s (192 k-points, light settings) to 30 s (192 k-points, spin-polarised, light settings) on 4 vCPUs (AMD EPYC), summing to 2.0 min.", "Our DFT code, r²SCAN single point, 4 runs (16 atoms, 96 k-points, spin-polarised, light settings): 16 to 24 s each on 16 vCPUs (AMD EPYC), summing to 84 s.", "Our DFT code, r²SCAN relaxation, 2 runs (8 atoms): 12 s (240 k-points, 4 steps) and 21 s (540 k-points, 5 steps) on 16 vCPUs (AMD EPYC).", "Our DFT code, r²SCAN single point with band energies (8 atoms, 240 k-points, bands at 217 k-points): 13 s on 16 vCPUs (AMD EPYC).", "Our DFT code, r²SCAN single point with density of states (8 atoms, 108 k-points, 864-point k-mesh for the density of states): 40 s on 4 vCPUs (AMD EPYC).", "Our DFT code, r²SCAN+SOC single point with density of states (8 atoms, 108 k-points, 864-point k-mesh for the density of states): 37 s on 16 vCPUs (AMD EPYC).", "Together these used 57 vCPU-minutes."]}}